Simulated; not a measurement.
{"formula": "CrTi(PO4)3", "space_group": "P1", "property": "magnetic ground state among collinear orders", "method": {"name": "r²SCAN+U (U = 1 eV on Cr and 1.4 eV on Ti)", "program": "dft", "known_error": "On oxides and halides with a U in our tests, it told rightly whether a magnet has a net moment or is an antiferromagnet in 158 of 184, missed measured ordered moments by 0.3 μB on average, and gave an order to 10 of 11 that really have none. Its competing phases and elements may have used any of our builds. Put on one zero, their energies agreed within 0.13 meV per atom in nine of ten, but about one magnetic run in fifty ended in another state."}, "notes": ["The moments are spins alone, and a site's is that within a sphere whose radius is about 0.4 of its atom's shortest bond.", "A label such as Cr1 counts that element's sites, in the structure's order.", "With a U, an order of the d orbitals can distort a crystal far more than it really does."], "caution": "Some of these results are doubtful; see the notes after them.", "structure": {"cell": {"a": 8.417, "b": 8.418, "c": 8.579, "alpha": 60.66, "beta": 60.69, "gamma": 60.5}, "sites": [["Cr", "1a", 0, 0, 0], ["Cr", "1a", 0.4991, 0.5005, 0.5005], ["Ti", "1a", 0.2335, 0.2285, 0.3355], ["Ti", "1a", 0.7288, 0.7326, 0.8362], ["P", "1a", 0.1283, 0.8201, 0.6783], ["P", "1a", 0.3201, 0.6281, 0.1781], ["P", "1a", 0.3978, 0.1219, 0.6641], ["P", "1a", 0.6218, 0.898, 0.1644], ["P", "1a", 0.8345, 0.3846, 0.6714], ["P", "1a", 0.8854, 0.3344, 0.1713], ["O", "1a", 0.0137, 0.3742, 0.5], ["O", "1a", 0.0618, 0.2769, 0.2185], ["O", "1a", 0.0775, 0.8379, 0.8714], ["O", "1a", 0.139, 0.807, 0.1647], ["O", "1a", 0.1708, 0.9974, 0.5197], ["O", "1a", 0.2181, 0.0819, 0.8265], ["O", "1a", 0.2933, 0.4644, 0.1736], ["O", "1a", 0.3045, 0.6364, 0.6666], ["O", "1a", 0.338, 0.5761, 0.3717], ["O", "1a", 0.3884, 0.1754, 0.4716], ["O", "1a", 0.4119, 0.2944, 0.6717], ["O", "1a", 0.4501, 0.082, 0.1824], ["O", "1a", 0.4998, 0.6662, 0.0206], ["O", "1a", 0.5783, 0.7205, 0.3283], ["O", "1a", 0.5797, 0.9476, 0.684], ["O", "1a", 0.6638, 0.4216, 0.617], ["O", "1a", 0.6737, 0.8878, 0.9727], ["O", "1a", 0.6994, 0.3468, 0.3392], ["O", "1a", 0.7813, 0.5592, 0.7192], ["O", "1a", 0.7963, 0.9089, 0.1717], ["O", "1a", 0.8457, 0.1978, 0.839], ["O", "1a", 0.8763, 0.5143, 0.0002], ["O", "1a", 0.9189, 0.1655, 0.1161], ["O", "1a", 0.9626, 0.7968, 0.6734]], "relaxed_in": "r²SCAN+U (U = 1 eV on Cr and 1.4 eV on Ti)", "starting_structure": "a calculated one from the Materials Project"}, "values": {"magnetic_order": "ferromagnetic", "kind_of_order_is_decided_in_this_method": true, "net_moment_μB_per_formula_unit": 1.0, "magnetisation_T": 0.053, "site_moments_μB": {"Cr1": 1.23, "Cr2": 1.23, "O19": -0.03, "O2": -0.04, "O3": -0.08, "O9": -0.08, "O16": -0.12, "O11": -0.05, "O8": -0.03, "O20": -0.05, "O23": -0.12}, "list_of_orders_from_another_structure_or_filling": [{"order": "parallel spins", "energy_meV_per_magnetic_atom": 0}, {"order": "spins opposed in 1/3 of the Cr–Cr pairs at 6.02 Å", "energy_meV_per_magnetic_atom": 8.9}, {"order": "spins opposed in half of the Cr–Cr pairs at 6.02 Å", "energy_meV_per_magnetic_atom": 10.5}, {"order": "spins opposed in 2/3 of the Cr–Cr pairs at 6.02 Å", "energy_meV_per_magnetic_atom": 12.8}, {"order": "spins opposed in all of the Cr–Cr pairs at 6.02 Å", "energy_meV_per_magnetic_atom": 16.4}]}, "ground_state": {"method": "r²SCAN+U", "program": "dft", "energy_above_hull_meV_per_atom": 78}, "notes_on_the_results": {"notes": ["By their coarse meshes of k-points, the list's energies can be several meV off.", "The runs in the list of orders had another structure, spin state or filling of the orbitals than the ground state, so their energies don't measure the coupling of its spins.", "The crystal's structure is within 0.1 Å of space group Cc.", "The crystal's relaxation began in space group R3c with 34 atoms in the primitive cell, and didn't keep that symmetry.", "This is the lowest state found from nine collinear starts. The list's distances and energies, per Cr, are from rougher runs with fewer k-points, on the structure to which parallel spins first relaxed. With the two compared states relaxed and with the full k-points, the best other state of short period (spins opposed in all of the pairs at 6.02 Å) lies 10.7 meV per Cr higher. An order that turns over less often, as with two layers up and two down, or unevenly, as with one spin in four, lies closer to parallel spins, at +6.7 meV per Cr with the full k-points, but isn't counted as the best other state. The list leaves out the state without moments, which lies at +795.", "Parallel spins gain 29 meV per Cr by a distortion that changes the crystal's symmetry, to which an opposed order led, and the comparison allows for that.", "The electrons with a U may settle in several states, and this is the lowest that a search found in this cell. The orbitals with a U have less symmetry than the starting structure, and the atoms were free to follow.", "In our tests on oxides of tetravalent or pentavalent Cr, so narrow a gap in r²SCAN with a U was typically a quarter of HSE06's. So it may be several times too narrow, though the only one that we could set against measurement was too wide."]}}